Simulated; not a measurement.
{"formula": "Ag5VS4Cl2", "space_group": "Amm2", "property": "band gap", "method": {"name": "HSE06, without phonons or spin–orbit coupling, but for the values that name the coupling", "program": "dft", "known_error": "In our tests on nine compounds of Cu with an early transition metal, HSE06 was usually too wide, by 0.3 eV on average, and in two such oxides of Ag it was within 0.25."}, "notes": ["Coordinates of k are in the reciprocal axes of the conventional cell."], "structure": {"cell": {"a": 7.333, "b": 11.368, "c": 6.237}, "sites": [["Ag", "2a", 0, 0, 0], ["Ag", "8f", 0.2898, 0.1813, 0.4903], ["V", "2b", 0.5, 0, 0.0601], ["S", "4c", 0.2589, 0, 0.2631], ["S", "4e", 0.5, 0.1538, 0.8526], ["Cl", "4d", 0, 0.1785, 0.7374]], "relaxed_in": "r²SCAN", "starting_structure": "a calculated one, made by putting other elements into a structure from the Materials Project or the Crystallography Open Database and relaxing it with the learned potential PET-OMat"}, "values": {"band_gap_eV": 1.25, "gap_type": "direct", "valence_top_at": "zone-boundary point k = (0, 1, 0)", "conduction_bottom_at": "zone-boundary point k = (0, 1, 0)", "least_direct_gap_eV": 1.25, "band_gap_with_spin_orbit_eV": 1.24}, "ground_state": {"method": "r²SCAN", "program": "dft", "energy_above_hull_meV_per_atom": 10, "band_gap_eV": 0.66, "magnetic_order": "none"}, "notes_on_the_results": {"notes": ["The gap with spin–orbit coupling is HSE06's, less the 0.01 eV that the coupling takes from the gap in r²SCAN on this structure."]}, "run_times": {"this_property": ["HSE06 single point with band energies (12 atoms, 90 k-points, bands at 5 k-points): 36 s on 16 vCPUs (AMD EPYC).", "r²SCAN+SOC single point with band energies (12 atoms, 72 k-points, with a search for the band edges over many further k-points): 1.8 min on 16 vCPUs (Intel Xeon).", "Together these used 39 vCPU-minutes.", "Of these, the runs added for a study of the band edges with spin–orbit coupling (methods run: r²SCAN+SOC) used 29 vCPU-minutes.", "A calculation may also rest on runs that weren't added for it."]}}